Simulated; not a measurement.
{"formula": "ZnSc2Se4", "space_group": "Fd-3m", "property": "large polarons", "method": {"name": "r²SCAN, by Fröhlich's model and Feynman's solution of it, from the band masses, the Born charges and the vibrations at Γ", "program": "dft", "known_error": "In our tests on six simple semiconductors and halides, the electrons' coupling lay within 20% of the value that follows from measurements in five (listed by Devreese, arXiv:cond-mat/0004497) and was half of it in CuCl (whose measured phonon we took from memory), and holes, edges of d or f bands and compounds of Pb, Bi or Po weren't tested."}, "notes": ["Spin–orbit coupling is left out. Where an edge is made of the levels of Se, other than s levels, it can change that carrier's mass severalfold, and the other values change with the mass.", "Masses are in electron masses, at the polar phonons' energy from each band edge, and α is the Fröhlich coupling. The model leaves out short-range forces, which can trap a carrier whatever its α."], "caution": "Some of these results are doubtful; see the notes after them.", "structure": {"origin_choice": 2, "cell": {"a": 10.999}, "sites": [["Zn", "8a", 0.125, 0.125, 0.125], ["Sc", "16d", 0.5, 0.5, 0.5], ["Se", "32e", 0.2545, 0.2545, 0.2545]], "relaxed_in": "r²SCAN", "starting_structure": "a calculated one from the Materials Project"}, "values": {"electron_frohlich_coupling": 0.631, "electron_polaron_binding_meV": 21, "electron_polaron_mass_m_e": 0.26, "hole_frohlich_coupling": 0.98, "hole_polaron_binding_meV": 33, "hole_polaron_mass_m_e": 0.77, "mean_longitudinal_polar_phonon_meV": 33}, "ground_state": {"method": "r²SCAN", "program": "dft", "energy_above_hull_meV_per_atom": 14, "magnetic_order": "none"}, "notes_on_the_results": {"notes": ["ε∞ is 8.01 and ε₀ is 16.5, and 1/ε∞ − 1/ε₀, as a mean over directions, is 0.0642. The longitudinal polar modes that screen most lie between 32 and 38 meV.", "Electrons, at Γ: the conductivity mass is 0.23, and α uses ⟨√m⟩² = 0.23. Summed over the polar modes, α is 0.63, and with a mean phonon of 33 meV the length √(ħ/2mω) is 22.3 Å. The polaron is bound by 21.1 meV, and its mass is 0.26.", "Holes, at Γ: the conductivity mass is 0.65, and α uses ⟨√m⟩² = 0.56, over 3 bands. Summed over the polar modes, α is 0.98, and with a mean phonon of 33 meV the length √(ħ/2mω) is 14.3 Å. The polaron is bound by 32.9 meV, and its mass is 0.77. By direction and band, the masses run from about 0.15 to 1.4 or more, so one mass stands for them only roughly.", "With so narrow a calculated gap, ε∞ and a light band's mass can be far off, and the polarons' values with them.", "The remaining notes are on the crystal's structure and ground state.", "At its size, the gap in r²SCAN is typically 20 to 40% too narrow, by our tests, and can be under half the real one."]}, "run_times": {"this_property": ["r²SCAN DFPT Γ-point phonons, permittivity and Born charges with their ground state (14 atoms, 5×5×5 k-mesh, 7×7×7 k-mesh for the density and further k-points of its own for the field's response): 4.2 min on 4 vCPUs (Intel Xeon Platinum 8488C).", "r²SCAN single point with band energies (14 atoms, 4×4×4 k-mesh, bands at 49 k-points): 8 s on 16 vCPUs (Intel Xeon).", "Together these used 19 vCPU-minutes."]}}